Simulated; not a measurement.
{"formula": "NaAg2LaCl6", "space_group": "R-3", "property": "relaxed structure and formation energy", "method": {"name": "r²SCAN+rVV10", "program": "dft"}, "notes": ["The hull is built from a list of measured and predicted phases of these elements, in the same method. Most of those were relaxed by a learned potential and then loosely by DFT, which in a few left the potential's cell as it was.", "In our tests the cohesive energies of 22 transition metals missed by 0.4 eV per atom on average, and a compound carries its elements' errors in proportion.", "The formation energy is relative to bcc Na, fcc Ag, double hcp La and Cl₂ molecules.", "Our list of phases has no other structure of this formula, so none was compared.", "r²SCAN+rVV10 puts Cu's and Ag's filled d levels too high, so such a compound's gap is typically 1 to 2 eV too narrow, and can close."], "values": {"formation_energy_eV_per_atom": -1.774, "energy_above_hull_meV_per_atom": 73, "cohesive_energy_eV_per_atom": 3.73, "band_gap_eV": 3.77, "gap_is_direct": false, "least_direct_gap_eV": 3.8, "density_g_per_cm3": 3.73, "volume_Å3_per_atom": 26.26, "magnetic_order": "none", "dimensions_of_bonding": 3, "is_polar": false, "nearest_neighbours_Å": {"Ag–Cl": 2.67, "Na–Cl": 2.75, "La–Cl": 2.8}, "neighbours": {"Na": "6 Cl at 2.75 Å [NaCl₆ octahedron]", "Ag": "6 Cl (3 at 2.67 and 3 at 2.87 Å) [AgCl₆ octahedron, angles 83 to 99°]", "La": "6 Cl at 2.80 Å [LaCl₆ octahedron]", "Cl": "2 Ag at 2.67 and 2.87 Å, 1 Na at 2.75 Å and 1 La at 2.80 Å"}, "shortest_distances_of_other_pairs_Å": {"Na–Ag": 3.5, "Ag–La": 3.97}, "lowest_mixture_of_other_formulas": [{"formula": "AgCl", "space_group": "Fm-3m", "share_of_atoms": 0.4, "formation_energy_eV_per_atom": -0.673, "structure_is_from": "the Materials Project"}, {"formula": "LaCl3", "space_group": "P6_3/m", "share_of_atoms": 0.4, "formation_energy_eV_per_atom": -2.871, "structure_is_from": "the Materials Project"}, {"formula": "NaCl", "space_group": "Fm-3m", "share_of_atoms": 0.2, "formation_energy_eV_per_atom": -2.147, "structure_is_from": "the Materials Project"}], "energy_above_that_mixture_meV_per_atom": 73}, "structure": {"cell": {"a": 6.86, "c": 19.33}, "sites": [["Na", "3a", 0, 0, 0], ["Ag", "6c", 0, 0, 0.1812], ["La", "3b", 0, 0, 0.5], ["Cl", "18f", 0.0027, 0.3217, 0.0857]], "relaxed_in": "r²SCAN+rVV10", "before_relaxation": {"source": "a calculated one from the Alexandria database", "space_group": "P1", "cell": {"a": 7.025, "b": 7.127, "c": 7.649, "alpha": 90.32, "beta": 116.5, "gamma": 119.45}, "sites": [["Na", "1a", 0, 0, 0], ["Ag", "1a", 0.4756, 0.2346, 0.707], ["Ag", "1a", 0.5679, 0.7961, 0.3699], ["La", "1a", 0.9867, 0.4943, 0.4793], ["Cl", "1a", 0.1263, 0.2378, 0.725], ["Cl", "1a", 0.1433, 0.3994, 0.2354], ["Cl", "1a", 0.4961, 0.8876, 0.7016], ["Cl", "1a", 0.5035, 0.1095, 0.2321], ["Cl", "1a", 0.8422, 0.7528, 0.2508], ["Cl", "1a", 0.8475, 0.6028, 0.7381]]}}, "notes_on_the_results": {"notes": ["DFT reaches this structure both by itself and after a learned potential has taken the relaxation's first steps. No distortion of lower symmetry was looked for, except any that an order of spins or orbitals brings, so the crystal may be unstable against one.", "The crystal's relaxation began in space group P1 with 10 atoms in the primitive cell, and ended within 0.03 Å of the higher symmetry of space group R-3.", "Through its 6 Cl, Na shares faces with 2 Ag, and corners with 6 Ag and 6 La. Through its 6 Cl, Ag shares a face with 1 Na, edges with 3 Ag and 3 La, and corners with 3 Na. Through its 6 Cl, La shares edges with 6 Ag, and corners with 6 Na.", "No moments survive from a start with parallel spins.", "The band gap is indirect, from a point near k = (0.61, −0.33, 0.94) to Γ. The least direct gap lies at Γ. Here k is in the reciprocal axes of the conventional cell."], "on_the_method": {"known_error": "On compounds with a large volume per atom in our tests, it missed measured formation enthalpies by 0.06 eV per atom and volumes by 1.7% on average. Its competing phases and elements may have used any of our builds. Put on one zero, their energies agreed within 0.13 meV per atom in nine of ten, but about one magnetic run in fifty ended in another state."}}, "run_times": {"relaxation_and_ground_state": ["The learned potential PET-MAD, first guess at the structure, which DFT may not use (10 atoms): 14 s on 4 vCPUs (AMD EPYC).", "r²SCAN+rVV10 single point, 2 runs (10 atoms, 48 k-points, spin-polarised): 13 to 15 s each on 16 vCPUs (Intel Xeon).", "r²SCAN+rVV10 relaxation, 3 runs (10 atoms): from 19 s (48 k-points, 7 steps) to 27 s (3×3×3 k-mesh, 7 steps) on 16 vCPUs (Intel Xeon), summing to 66 s.", "r²SCAN+rVV10 single point with band energies, 2 runs (10 atoms, 48 k-points): 13 s (bands at 67 k-points) and 16 s (bands at 113 k-points) on 16 vCPUs (Intel Xeon).", "Together these used 34 vCPU-minutes."]}}